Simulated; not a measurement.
{"formula": "SrInGa", "space_group": "C2/m", "property": "Bader charges", "method": {"name": "r²SCAN, with Bader's analysis of the density", "program": "our DFT code", "known_error": "In our tests on over 100 crystals, our DFT code's and VASP's mean charges of an element differed by 0.01 e in the median, and by about 0.3 e at most, in perchlorates, where our DFT code's match a calculation with all the electrons."}, "notes": ["A Bader charge is not an oxidation state: in a salt it's usually smaller, and in an alloy it also counts how the atoms share the space.", "Our own script averages the atoms' charges, and gives any maximum of the density on a bond between two like atoms of a non-metal or metalloid to those atoms.", "Electrons between the atoms, as in an electride, count as an atom's unless the density has a maximum there."], "structure": {"cell": {"a": 11.446, "b": 4.885, "c": 7.968, "beta": 134.16}, "sites": [["Sr", "4i", 0.0478, 0, 0.2992], ["In", "4i", 0.3309, 0, 0.9021], ["Ga", "4i", 0.349, 0, 0.29]], "relaxed_in": "r²SCAN", "starting_structure": "a calculated one from the Alexandria database"}, "values": {"mean_charges_e": {"Sr": 1.31, "In": -0.59, "Ga": -0.72}, "mean_basin_volumes_Å3": {"Sr": 20.9, "In": 31.4, "Ga": 27.6}}, "ground_state": {"method": "r²SCAN", "program": "our DFT code", "energy_above_hull_meV_per_atom": 55, "magnetic_order": "none"}, "run_times": {"this_property": ["Our DFT code, r²SCAN single point with Bader charges (6 atoms, 576 k-points): 24 s on 4 vCPUs (AMD EPYC)."]}}